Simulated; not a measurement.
{"formula": "Sr3Y2BiCu3FeO12", "space_group": "Amm2", "property": "band gap", "method": {"name": "HSE06, without phonons or spin–orbit coupling", "program": "dft", "known_error": "In our tests on 44 magnetic insulators of 3d metals, HSE06 missed the measured gap, mostly an edge of absorption, by 0.7 eV on average, and was usually too wide."}, "notes": ["Whether the gap is direct is left open, since the calculated cell is nearly 2 copies of a smaller one, whose bands it folds together.", "Spin–orbit coupling, which is left out, may narrow this gap.", "In our tests on 266 insulators with bismuth, it took 0.45 eV off the gap in the median, and up to 1.7.", "HSE06 can hold up moments and open a false gap in a compound that is really a metal, as many with one d electron or a mixed valence are.", "Excitations within a partly filled d shell can absorb light far below this gap.", "HSE06 with spin–orbit coupling isn't set up here for magnets.", "The remaining notes are on the crystal's structure and ground state.", "r²SCAN binds monovalent Cu in oxides too weakly against divalent Cu and the metal, by about 0.1 eV for each Cu atom in our test against measurement. So it makes Cu₂O unstable against CuO and Cu, though the real one is stable.", "r²SCAN+U can choose the wrong magnetic order, or give one to a crystal that really has none."], "caution": "The crystal's structure or ground state is in some doubt; see the notes after the results.", "values": {"band_gap_eV": 2.52, "gap_type": null, "least_direct_gap_eV": null, "band_gap_with_spin_orbit_eV": null, "sizes_of_the_largest_moments_within_atomic_spheres_μB": {"Fe": 3.78, "Cu": 0.69, "O": 0.21}}, "structure": {"cell": {"a": 5.373, "b": 5.373, "c": 19.815}, "sites": [["Sr", "2a", 0, 0, 0], ["Sr", "2a", 0, 0, 0.3564], ["Sr", "2b", 0.5, 0, 0.5007], ["Y", "2a", 0, 0, 0.1806], ["Y", "2b", 0.5, 0, 0.6837], ["Bi", "2b", 0.5, 0, 0.8691], ["Cu", "2a", 0, 0, 0.7646], ["Cu", "2b", 0.5, 0, 0.0985], ["Cu", "2b", 0.5, 0, 0.2643], ["Fe", "2a", 0, 0, 0.583], ["O", "2a", 0, 0, 0.4876], ["O", "2a", 0, 0, 0.8782], ["O", "2b", 0.5, 0, 0.3784], ["O", "2b", 0.5, 0, 0.9748], ["O", "8f", 0.2476, 0.2478, 0.2502], ["O", "8f", 0.2489, 0.2484, 0.605]], "relaxed_in": "r²SCAN+U (U = 2.5 eV on Fe)", "starting_structure": "a calculated one from the Materials Project"}, "ground_state": {"method": "r²SCAN+U", "program": "dft", "energy_above_hull_meV_per_atom": 45, "band_gap_eV": 0.34, "band_gap_with_spin_orbit_eV": 0.29, "magnetic_order": "ferrimagnetic", "kind_of_order_is_decided_in_this_method": false}, "notes_on_the_results": {"notes": ["The remaining notes are on the crystal's structure and ground state.", "The magnetic order is undecided, since the lowest states are too close to rank with confidence."]}, "run_times": {"this_property": ["HSE06 single point with band energies (22 atoms, 36 k-points, bands at 4 k-points, spin-polarised): 74 s on 16 vCPUs (AMD EPYC)."]}}